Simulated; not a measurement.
{"formula": "As4S3", "space_group": "Pnma", "property": "spin–orbit splittings at the band edges", "method": {"name": "r²SCAN with spin–orbit coupling", "program": "dft", "known_error": "In our tests on 11 semiconductors with no atom heavier than tellurium, r²SCAN's split-off energies were typically 5% under the measured ones (in Carrier and Wei, arXiv:cond-mat/0403409), while its gaps are usually too narrow, and its spin splittings have had only one test against measurement (Sakano et al., arXiv:1205.3005)."}, "notes": ["The bands, and so the gap, were made self-consistent with spin–orbit coupling, with no atom moved.", "The crystal has an inversion, which with time reversal keeps every level twofold, so no band's spins are split.", "The remaining notes are on the crystal's structure and ground state.", "In a crystal of molecules, the gap in r²SCAN+rVV10 was typically 35 to 45% narrower than by G₀W₀ in our tests."], "structure": {"cell": {"a": 9.148, "b": 7.949, "c": 10.197}, "sites": [["As", "4c", 0.02, 0.25, 0.0722], ["As", "4c", 0.1577, 0.25, 0.5593], ["As", "8d", 0.1483, 0.5929, 0.7805], ["S", "4c", 0.3963, 0.25, 0.6149], ["S", "8d", 0.1655, 0.0375, 0.4134]], "relaxed_in": "r²SCAN+rVV10", "starting_structure": "a measured one from the Crystallography Open Database"}, "values": {"r²SCAN_gap_without_the_coupling_eV": 2.15, "r²SCAN_gap_with_the_coupling_eV": 2.15, "valence_top_at": "Γ", "conduction_bottom_at": "Γ", "valence_spin_splitting_meV": 0, "valence_spin_splitting_coefficient_α_eV_Å": 0, "conduction_spin_splitting_meV": 0, "conduction_spin_splitting_coefficient_α_eV_Å": 0}, "ground_state": {"method": "r²SCAN+rVV10", "program": "dft", "energy_above_hull_meV_per_atom": 16, "magnetic_order": "none"}, "notes_on_the_results": {"notes": ["Without the coupling, neither edge is a threefold level that lies clear of the other bands, so no split-off energy is given."]}, "run_times": {"this_property": ["r²SCAN single point, 2 runs (28 atoms): 20 s (3×3×3 k-mesh) and 28 s (54 k-points) on 4 vCPUs.", "r²SCAN single point with band energies, 2 runs (28 atoms, 3×3×3 k-mesh): 25 s (bands at 4 k-points) and 2.2 min (bands at 47 k-points) on 4 vCPUs (Intel Xeon).", "r²SCAN+SOC single point with band energies (28 atoms, 3×3×3 k-mesh, with a search for the band edges over many further k-points): 22 s on 16 vCPUs (AMD EPYC).", "Together these used 19 vCPU-minutes."]}}